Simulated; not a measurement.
{"formula": "CsP4H7", "space_group": "P1", "property": "orbital make-up of the electronic states", "method": {"name": "r²SCAN, with Löwdin's projections of the states", "program": "our DFT code", "known_error": "In our tests on 61 crystals, our DFT code and VASP agreed within 0.05 eV on a centre and 1 point on a share nine times in ten, but another choice of orbitals often changes a share by 10 to 60% of itself, and typically moves a centre by 0.1 eV, or by 0.3 for an early metal's d and 0.7 for a metal's p."}, "notes": ["Our DFT code projects the states on free atoms' orbitals, made orthogonal by Löwdin's method, and our own script averages over energy, so counts and shares are approximate.", "A shell's centre is the mean energy of the middle 80% of its filled states, over all its element's atoms, and its marks are the means around their 10% and 90% points. Its count includes its share of the bonds, so a formally empty shell has one too.", "Energies are from the valence-band top, and states are counted down to −12 eV, or −17 for Cs 5p and P 3p. A shell may have gaps between its marks, so its centre is a mean and needn't be a level. Weight in a distant band can pull a mark far out, and the centre too.", "The shares of the highest filled and the lowest empty state are means over any states that are degenerate with them. Those within 0.3 eV can differ, since a flatter band nearby can outweigh that state.", "The rest of the states lies in shells that aren't named, such as most elements' outer s, or in no orbital, as between the atoms. At the lowest empty state it is so large that the named shells are a poor description. Most metals' empty p shells aren't projected on, so their neighbours' counts and shares take in part of that weight.", "The empty d shell of Cs isn't projected on, so the other atoms' shares take in part of that weight.", "These states are calculated without spin–orbit coupling, which would split Cs 5p.", "The remaining notes are on the crystal's structure and ground state.", "The gap in r²SCAN is typically 20 to 30% too narrow, by our tests."], "structure": {"cell": {"a": 5.982, "b": 6.153, "c": 7.01, "alpha": 111.19, "beta": 96.48, "gamma": 113.25}, "sites": [["Cs", "1a", 0, 0, 0], ["P", "1a", 0.2848, 0.2073, 0.5927], ["P", "1a", 0.2779, 0.5678, 0.7899], ["P", "1a", 0.6261, 0.7619, 0.4448], ["P", "1a", 0.7401, 0.4873, 0.2299], ["H", "1a", 0.0702, 0.4753, 0.8737], ["H", "1a", 0.129, 0.6067, 0.6436], ["H", "1a", 0.364, 0.6434, 0.3317], ["H", "1a", 0.5553, 0.3246, 0.6743], ["H", "1a", 0.5471, 0.3715, 0.0317], ["H", "1a", 0.6085, 0.2829, 0.2878], ["H", "1a", 0.7057, 0.9451, 0.3572]], "relaxed_in": "r²SCAN", "starting_structure": "a calculated one from the Alexandria database"}, "values": {"filled_shells": {"Cs 5p": {"electrons_per_atom": 6.0, "centre_eV": -8.97, "lower_mark_eV": -9.2, "upper_mark_eV": -8.7}, "P 3p": {"electrons_per_atom": 3.5, "centre_eV": -3.82, "lower_mark_eV": -7.4, "upper_mark_eV": -0.7}, "H 1s": {"electrons_per_atom": 0.9, "centre_eV": -6.02, "lower_mark_eV": -10.5, "upper_mark_eV": -3.1}}, "shares_within_0.3_eV_of_the_valence_band_top_percent": {"P 3p": 86, "H 1s": 8, "the rest": 6}, "shares_within_0.3_eV_of_the_conduction_band_bottom_percent": {"P 3p": 56, "H 1s": 7, "the rest": 37}, "shares_of_the_highest_filled_state_percent": {"P 3p": 86, "H 1s": 7, "the rest": 7}, "shares_of_the_lowest_empty_state_percent": {"P 3p": 51, "H 1s": 4, "the rest": 45}}, "ground_state": {"method": "r²SCAN", "program": "our DFT code", "energy_above_hull_meV_per_atom": 40, "magnetic_order": "none"}, "notes_on_the_results": {"notes": ["The highest energy at which Cs 5p holds most of the states is −8.74 eV, and the next band begins 2.15 eV above that."]}, "run_times": {"this_property": ["Our DFT code, r²SCAN single point with density of states (12 atoms, 100 k-points, 1,089-point k-mesh for the density of states): 62 s on 16 vCPUs (Intel Xeon)."]}}